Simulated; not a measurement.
{"formula": "Ta2Co3Si", "space_group": "P6_3/mmc", "property": "optical response and colour of a metal", "method": {"name": "r²SCAN", "program": "dft", "known_error": "In our tests on 21 metals, its reflectance near 633 nm missed the measured one by 4 percentage points in the median, but by 19 to 28 in copper, TiN and AuAl₂, and in an earlier test by 38 in VN."}, "notes": ["The spectrum is that of independent particles, without local fields or spin–orbit coupling. The free electrons' damping isn't calculated, but taken as 0.1 eV. The transitions between bands are smeared by 0.1 eV, and their lifetimes, which would smooth peaks and dips, are left out.", "A reflectance is a flat surface's at normal incidence, and the colour is that of its mirror reflection in daylight. They and ε are means over polarisations. The film is free-standing and has that mean ε, and the sunlight is AM1.5G. The sphere is far smaller than the wavelength, and a value for a range is a mean over photon energy. The dip is the lowest clear local minimum from 390 to 750 nm, and its place is only rough.", "These are the figures of the magnetic order that is given, and can change much with that order. The plasma energy and colour can be far off if the moments are false.", "The lowest plasmon is taken as the first energy at which ε₁ rises through zero with an ε₂ under 2, or under 5 if that zero is sharp. The strongest peak of energy loss can lie far higher. Over 8 eV ε₁ often grazes zero, so the plasmon can be many eV wide, and another zero could have counted. Its energy hasn't been tested against measurement.", "The remaining notes are on the crystal's structure and ground state.", "r²SCAN puts the magnetic metals Cr, Fe and Co too low in energy beside many of their compounds, so one that has been made can seem unstable, most of all where that element is among its competing phases."], "caution": "The crystal's structure or ground state is in some doubt; see the notes after the results.", "structure": {"cell": {"a": 4.806, "c": 7.494}, "sites": [["Ta", "4f", "1/3", "2/3", 0.0599], ["Co", "6h", 0.8308, 0.6616, 0.25], ["Si", "2a", 0, 0, 0]], "relaxed_in": "r²SCAN", "starting_structure": "a calculated one from the Materials Project"}, "values": {"unscreened_plasma_energy_of_free_electrons_eV": 2.94, "least_unscreened_plasma_energy_over_polarisations_eV": 2.85, "polarisation_of_plasmon_and_onset": "none, as they are those of the mean ε", "lowest_plasmon_eV": 21.75, "interband_onset_eV": null, "reflectance_percent": {"450 nm": 58, "550 nm": 53, "633 nm": 53, "650 nm": 53}, "permittivity_at_633_nm": {"ε1": 4.1, "ε2": 21}, "dip_in_reflectance": {"wavelength_nm": 530, "reflectance_percent": 52}, "interband_ε2": {"0.5 eV": 100, "0.75 eV": 68, "1 eV": 53, "1.25 eV": 44, "1.5 eV": 30, "2 eV": 22, "3 eV": 20, "5 eV": 10}, "colour_CIELAB": {"L*": 78, "a*": 2, "b*": -3, "C*": 4}, "sunlight_absorbed_by_an_opaque_piece_percent": 39, "daylight_through_a_10_nm_film_percent": 20, "width_of_hyperbolic_range_eV": 0.0, "absorption_of_a_small_sphere_in_water_um2_per_um3": {"400 to 700 nm": 11, "700 to 1350 nm": 4.4}, "mean_interband_ε2_from_800_to_2500_nm": 56}, "ground_state": {"method": "r²SCAN", "program": "dft", "energy_above_hull_meV_per_atom": 14, "magnetic_order": "ferromagnetic", "kind_of_order_is_decided_in_this_method": false}, "notes_on_the_results": {"notes": ["The free electrons' plasma energy is 2.94 eV (2.8 across c and 3.1 along c). The mean ε₁ first rises through zero at 1.83 eV, but with an ε₂ of 20 that is too damped to count as a plasmon. The lowest zero that is sharp, or has little loss, is the plasmon at 21.75 eV.", "The mean ε₂ of the transitions between bands is already over 1 at 0.3 eV, the lowest energy that is looked at, so no onset is given. A clear window, in which it stays under 1 just above the plasmon, is looked for only where the plasmon lies under 5 eV.", "At 633 nm, by axis, ε is −0.61 + 22i across c and 13 + 19i along c. Depending on the polarisation, it reflects 56% across c and 48% along c, a contrast of 8 points.", "The absorption of a small sphere of it in water has no strong, clear peak between 0.5 and 5 eV, but rises to 49 μm² per μm³ by 5 eV. The sphere's plasmon needs ε₁ near −3.5 and a small ε₂.", "From 0.40 eV to 1.17 eV, ε₁ is negative for one polarisation and positive for another, and that is the widest of several such stretches. But to count as hyperbolic it has to be larger in size than ε₂ in both, and no such range is 0.05 eV wide. Within that stretch it comes nearest at 0.92 eV, where ε is 14 + 59i across c and −33 + 45i along c.", "The remaining notes are on the crystal's structure and ground state.", "The magnetic order is undecided, since the lowest states are too close to rank with confidence. DFT often gives a metal weak moments that the real one lacks, so this one's may not be real."]}, "run_times": {"this_property": ["r²SCAN single point with independent-particle optics (12 atoms, 700 k-points, 180 bands, k·p interpolation between the k-points, spin-polarised): 81 s on 16 vCPUs (AMD EPYC)."]}}